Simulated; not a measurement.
{"formula": "Na2LaCeSn2", "space_group": "P-6m2", "property": "relaxed structure and formation energy", "method": {"name": "r²SCAN", "program": "dft", "known_error": "On alloys and other crystals with few anions or none in our tests, it missed measured formation enthalpies by 0.05 eV per atom and volumes by 1.5% on average. Its competing phases and elements may have used any of our builds. Put on one zero, their energies agreed within 0.13 meV per atom in nine of ten, but about one magnetic run in fifty ended in another state."}, "notes": ["A learned potential took the relaxation's first steps, and DFT finished it. No distortion of lower symmetry was looked for, except any that an order of spins or orbitals brings, so the crystal may be unstable against one.", "The hull is built from a list of measured and predicted phases of these elements, in the same method. Most of those were relaxed by a learned potential and then loosely by DFT, which in a few left the potential's cell as it was.", "The states at the Fermi level are averaged over about 0.1 eV.", "A label such as Sn1 counts that element's sites, in the structure's order.", "Our list of phases has no other structure of this formula, so none was compared.", "r²SCAN leaves the 4f electron of trivalent Ce at the Fermi level, which can make an insulator a metal. A partly filled 4f shell has several states in r²SCAN, and a calculation can end in one that is up to 0.1 eV per atom above the lowest. r²SCAN puts grey tin, the reference for Sn, about 0.1 eV per atom too far below white tin, the metal (against the real difference in Mehl et al., arXiv:2010.07168). So a metal's formation energy can be about 0.1 eV too high for each Sn atom, as our fit to measured intermetallics also finds, with a wide scatter. That changes its energy above the hull only where elemental Sn is a competing phase.", "r²SCAN can give a metal moments that are too large, or that the real one lacks, and can choose the wrong order.", "The moment on Ce is the spin alone, without the orbital moment, which opposes the spin and is usually larger."], "caution": "Some of these results are doubtful; see the notes after them.", "values": {"formation_energy_eV_per_atom": -0.626, "energy_above_hull_meV_per_atom": 1, "cohesive_energy_eV_per_atom": 3.39, "band_gap_eV": 0.0, "states_at_fermi_level_per_eV_per_atom": 0.11, "unenhanced_sommerfeld_coefficient_mJ_per_K2_per_mol_of_atoms": 0.27, "density_g_per_cm3": 5.16, "volume_Å3_per_atom": 30.16, "magnetic_order": "antiferromagnetic", "kind_of_order_is_decided_in_this_method": false, "net_moment_μB_per_formula_unit": 0.0, "formation_energy_with_spin_orbit_eV_per_atom": -0.628, "band_gap_with_spin_orbit_eV": 0.0, "states_at_fermi_level_with_spin_orbit_per_eV_per_atom": 0.12, "dimensions_of_bonding": 3, "is_polar": null, "nearest_neighbours_Å": {"Ce–Sn": 3.23, "La–Sn": 3.23, "Na–Na": 3.32}, "neighbours": {"Na": "2 Na at 3.32 and 3.37 Å, 6 Sn (3 at 3.63 and 3 at 3.64 Å), 3 Ce at 3.63 Å and 3 La at 3.64 Å", "La": "5 Sn (3 at 3.23 and 2 at 3.35 Å) and 6 Na at 3.64 Å", "Ce": "5 Sn (3 at 3.23 and 2 at 3.35 Å) and 6 Na at 3.63 Å", "Sn1": "3 Ce at 3.23 Å, 2 La at 3.35 Å and 6 Na at 3.63 Å", "Sn2": "3 La at 3.23 Å, 2 Ce at 3.35 Å and 6 Na at 3.64 Å"}, "lowest_mixture_of_other_formulas": [{"formula": "NaLaSn", "space_group": "P6_3/mmc", "share_of_atoms": 0.5, "formation_energy_eV_per_atom": -0.67, "structure_is_from": "OQMD"}, {"formula": "NaCeSn", "space_group": "P6_3/mmc", "share_of_atoms": 0.5, "formation_energy_eV_per_atom": -0.583, "structure_is_from": "OQMD"}], "energy_above_that_mixture_meV_per_atom": 1}, "structure": {"cell": {"a": 5.588, "c": 6.693}, "sites": [["Na", "2g", 0, 0, 0.2518], ["La", "1c", "1/3", "2/3", 0], ["Ce", "1f", "2/3", "1/3", 0.5], ["Sn", "1d", "1/3", "2/3", 0.5], ["Sn", "1e", "2/3", "1/3", 0]], "relaxed_in": "r²SCAN", "before_relaxation": {"source": "a calculated one from the Open Quantum Materials Database", "space_group": "P-6m2", "cell": {"a": 5.58, "c": 6.669}, "sites": [["Na", "2g", 0, 0, 0.2501], ["La", "1c", "1/3", "2/3", 0], ["Ce", "1f", "2/3", "1/3", 0.5], ["Sn", "1d", "1/3", "2/3", 0.5], ["Sn", "1e", "2/3", "1/3", 0]]}}, "notes_on_the_results": {"notes": ["The values with spin–orbit coupling rest on a further run, with no atom moved and the spins started along c. All the others leave it out. The coupling's change in the states at the Fermi level is only rough, above all near a band's edge, since its tetrahedra aren't corrected for the bands' curvature.", "The formation energy is relative to bcc Na, double hcp La, fcc Ce and grey Sn.", "The magnetic order is undecided, since the lowest states are too close to rank with confidence.", "It has no gap, as the valence and conduction bands overlap, by at least 0.48 eV.", "With spin–orbit coupling it has no gap, as the valence and conduction bands overlap by at least 0.47 eV. Without it there is none, as they overlap by at least 0.48 eV. The two overlaps come from different k-points, so a change in them needn't all be the coupling's.", "The search for the ground state has two passes, and its times and messages cover both. That descent is used where it ends clearly lower. The competing phases had no such descent, so a magnetic one may have a lower state too, which would raise the crystal against it.", "The filling of the orbitals can lower the symmetry, and so split sites and k-points that would be equivalent. The space group, polarity and names of k-points here are those of the structure with any slight distortion averaged out. To within 0.01 Å, the relaxed atoms themselves have the space group P3m1."]}, "run_times": {"relaxation_and_ground_state": ["The learned potential PET-MAD, first guess at the structure, which DFT may not use (6 atoms): 8 s on 4 vCPUs (Intel Xeon).", "r²SCAN single point, 12 runs: from 18 s (6 atoms, 294 k-points, light settings) to 6.5 min (12 atoms, 144 k-points, spin-polarised, light settings) on 4 vCPUs (Intel Xeon), summing to 22 min.", "r²SCAN single point, 3 runs (12 atoms, spin-polarised): from 22 s (144 k-points, light settings) to 87 s (432 k-points) on 16 vCPUs, summing to 2.6 min.", "r²SCAN relaxation, 3 runs (spin-polarised): from 54 s (6 atoms, 294 k-points, 4 steps) to 9.4 min (12 atoms, 432 k-points, 2 steps) on 16 vCPUs (Intel Xeon), summing to 19 min.", "r²SCAN relaxation, 5 runs (spin-polarised): from 5.6 min (6 atoms, 294 k-points, 4 steps) to 18 min (12 atoms, 120 k-points, 5 steps) on 4 vCPUs (Intel Xeon), summing to 48 min.", "r²SCAN search for the lowest filling of the orbitals, 6 runs (spin-polarised): from 1.9 min to 6.0 min (both of those: 12 atoms, 144 k-points, light settings) on 4 vCPUs (Intel Xeon), summing to 20 min.", "r²SCAN relaxation, 3 runs (spin-polarised): from 7.8 min (6 atoms, 294 k-points, 5 steps) to 19 min (12 atoms, 120 k-points, 4 steps) on 4 vCPUs (Intel Xeon), summing to 37 min.", "r²SCAN relaxation, 4 runs (spin-polarised): from 4.9 min (6 atoms, 864 k-points, 3 steps) to 21 min (12 atoms, 432 k-points, 2 steps) on 16 vCPUs (Intel Xeon), summing to 41 min.", "r²SCAN single point (6 atoms, 243 k-points, light settings): 10 s on 4 vCPUs (Intel Xeon).", "r²SCAN single point with band energies (12 atoms, 432 k-points, bands at 164 k-points, spin-polarised): 8.2 min on 16 vCPUs (Intel Xeon).", "r²SCAN single point with band energies (12 atoms, 432 k-points, bands at 13 k-points, spin-polarised): 17 min on 4 vCPUs (Intel Xeon).", "r²SCAN search for the lowest filling of the orbitals with band energies, 2 runs (12 atoms, 432 k-points, spin-polarised): 10 min (bands at 164 k-points) and 11 min (bands at 13 k-points) on 16 vCPUs (Intel Xeon).", "r²SCAN single point with density of states (12 atoms, 72 k-points, 576-point k-mesh for the density of states, spin-polarised): 4.9 min on 4 vCPUs (Intel Xeon).", "r²SCAN search for the lowest filling of the orbitals with density of states (12 atoms, 72 k-points, 576-point k-mesh for the density of states, spin-polarised): 27 min on 4 vCPUs (Intel Xeon).", "r²SCAN+SOC single point with density of states (12 atoms, 72 k-points, 576-point k-mesh for the density of states): 23 min on 16 vCPUs (Intel Xeon).", "r²SCAN+SOC search for the lowest filling of the orbitals with density of states (12 atoms, 72 k-points, 576-point k-mesh for the density of states): 24 min on 16 vCPUs (Intel Xeon).", "r²SCAN+SOC single point with band energies (12 atoms, 72 k-points, bands at 12 k-points): 45 min on 4 vCPUs (Intel Xeon).", "r²SCAN+SOC search for the lowest filling of the orbitals with band energies (12 atoms, 72 k-points, bands at 12 k-points): 56 min on 4 vCPUs (Intel Xeon).", "Together these used 56 vCPU-hours."]}}